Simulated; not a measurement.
{"formula": "La2O3", "space_group": "Ia-3", "property": "point defect", "of": {"defect": "interstitial H"}, "method": {"name": "HSE06 supercell at one k-point, with the atoms relaxed from where r²SCAN left them after a search in PBEsol, and corrected for its size, with r²SCAN's changes of energy in a larger supercell of 160 atoms", "program": "VASP 6.6.1, with our DFT code for the band gap and the permittivities, and pydefect 0.10.1 for the correction", "known_error": "Hydrogen's levels were 0.09 eV from measured ones on average in eight semiconductors, though in wide gaps it came out deep where a shallow state is also seen; those tests had no larger supercell and no relaxation in the hybrid."}, "notes": ["Only its likeliest places were calculated, so a lower one may have been missed. Only the nearest neighbours are listed, so longer bonds may be left out.", "The remaining notes are on the crystal's structure and ground state.", "The gap in r²SCAN is typically 20 to 30% too narrow, by our tests."], "caution": "Some of these results are doubtful; see the notes after them.", "structure": {"cell": {"a": 11.379}, "sites": [["La", "8a", 0, 0, 0], ["La", "24d", 0.2789, 0, 0.25], ["O", "48e", 0.102, 0.1393, 0.6285]], "relaxed_in": "r²SCAN", "starting_structure": "a calculated one from the Materials Project"}, "values": {"host_band_gap_eV": 4.94, "stable_charges": null, "transition_levels": [{"charges": "+1/-1", "above_valence_band_eV": null, "below_conduction_band_eV": null}]}, "ground_state": {"method": "r²SCAN", "program": "our DFT code", "energy_above_hull_meV_per_atom": 0, "magnetic_order": "none"}, "notes_on_the_results": {"notes": ["Charges from +1 to −1 were calculated, in a supercell of 80 atoms whose images lie 11.4 Å apart. There, at one mean-value k-point, away from Γ, VASP relaxed 13 defect structures with PBEsol, and then, with r²SCAN, the best at each charge that the defect held. A relaxation stops, often at its first step in the second functional, once it is predicted to gain under 4 meV more in the first or 8 meV in the second, and that gain is counted. One that runs out of steps may have up to 50 meV left. The size correction (after Kumagai and Oba) uses a static permittivity of 17.3.", "VASP then relaxed the perfect cell and three of the defect's structures in HSE06, on the same lattice. The perfect cell's atoms moved by up to 0.01 Å, which gained 0.00 eV, and the defect's structures were given the same moves beforehand. The valence-band top is the perfect cell's highest level, moved by r²SCAN's step from its k-point to the true top. The gap of 4.94 eV is HSE06's by our DFT code on r²SCAN's structure, plus the 0.02 eV by which relaxing widened it at the cell's k-point.", "With r²SCAN, VASP also relaxed the states that are stable or nearly so in a larger supercell, of 160 atoms whose images lie 16.1 Å apart, and corrected them likewise. That changed their energies by 0.00 eV at +1 and −0.01 eV at −1. HSE06 wasn't run in that cell, and its energies at those charges are given the same changes.", "As the Fermi level rises through the gap, the defect's charge seems to go from +1 to −1. (+1/−1) isn't settled: at a charge of 0, the search for a trapped electron found only one that has at most a quarter of its orbital on any one atom, and whose depth this method can't give. Such a carrier can still be a small polaron that one atom shares with its neighbours. By r²SCAN or r²SCAN+rVV10, with the self-interaction taken out, most that we examined had over two thirds of their orbital on seven atoms. Whatever that state's energy, the charges +1 and −1 cross 3.10 eV above the valence-band top and 1.84 eV below the conduction-band bottom, so the donor level is at least that deep. The charge of −1 may not be stable at all, since the state at a charge of 0 may lie lower.", "Counting from the valence-band top, the study from r²SCAN's energies, in HSE06's gap of 4.92 eV on r²SCAN's structure, has (+1/−1) unsettled at 2.96 eV.", "At a charge of +1, it has 1 O at 0.98 Å. At a charge of −1, it has 4 La at 2.45 to 2.50 Å and 6 O at 2.74 to 2.76 Å.", "The defect's own relaxation in HSE06 gained 0.01 eV at +1 and 0.01 eV at −1.", "From H₂ gas at 1000 K and 1 bar, whatever else that would form, H⁺ costs −2.07 eV with the Fermi level at the valence-band top.", "Much of the conduction-band bottom lies on La, whose 4f levels r²SCAN misplaces, so the defect's levels are less sure than usual.", "These further numbers aren't settled. A state at a charge of 0 isn't counted, since a carrier is held only weakly or loosely, and a distortion that wasn't calculated might trap it. If it is counted, then by HSE06's own states, at +1, 0 and −1, the metastable (+1/0) lies 0.50 eV below the conduction-band bottom, and the uncounted state at a charge of 0 misses being stable by 1.34 eV.", "HSE06 often makes so wide a gap too narrow, by a few tenths of an eV or, in the widest, by over 2 eV, so levels may lie further from one edge or both than is given, and one just inside the true gap may be missed.", "Another form of this crystal is 3 meV per atom lower, so this one may be unstable to a distortion that this supercell can't hold."]}, "run_times": {"this_property": ["Our DFT code, r²SCAN single point (40 atoms, 3×3×3 k-mesh): 14 s on 4 vCPUs (AMD EPYC).", "Our DFT code, HSE06 single point with band energies (40 atoms, 2×2×2 k-mesh, bands at 2 k-points): 3.7 min on 16 vCPUs (AMD EPYC).", "Our DFT code, r²SCAN single point with band energies (40 atoms, 3×3×3 k-mesh, bands at 4 k-points): 11 s on 16 vCPUs (AMD EPYC).", "Our DFT code, r²SCAN DFPT Γ-point phonons, permittivity and Born charges with their ground state (40 atoms, 3×3×3 k-mesh, further k-points of its own for the field's response): 2.3 min on 16 vCPUs (AMD EPYC).", "pydefect, finite-size charge corrections, 25 runs: 2 to 6 s each on 4 vCPUs, summing to 65 s.", "Its runs, timed or not, include those on the perfect crystal, and the semilocal search for the defect's structures."]}}